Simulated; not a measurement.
{"formula": "GaPSe2S2", "space_group": "P222", "property": "second-order optical susceptibility", "method": {"name": "r²SCAN perturbation theory to third order, for the electrons at low frequency with the ions held, on the structure from r²SCAN+rVV10", "program": "The DFT code, with our own scripts for the figures over directions", "known_error": "In our tests on 17 crystals with gaps over 1.5 eV in r²SCAN, a main entry was typically 15% from the one measured with infrared light and at worst 3 times it, in NaNO₂, and small entries were far rougher."}, "notes": ["The response has local fields but no excitons, and keeps r²SCAN's own gap, which is about 1.9 eV on its k-mesh, though a mesh can miss the band edges.", "d is half of χ⁽²⁾, in Voigt's notation with x, y and z along a, b and c. Symmetry, and Kleinman's at low frequency, gives the entries that aren't listed, and all change sign in the inverted crystal.", "A powder's d is Kurtz and Perry's root mean square over orientations, which ignores phase matching. The largest d is a size, without its sign.", "The remaining notes are on the crystal's structure and ground state.", "The gap in r²SCAN+rVV10 is typically 20 to 30% too narrow, by our tests."], "values": {"powder_d_pm_per_V": 5.85, "largest_d_with_pump_and_harmonic_polarised_alike_pm_per_V": 7.99, "light_polarised_for_that_d": "at θ = 55° from z and φ = 45° from x", "d_pm_per_V": {"d14": -6.92}, "refractive_indices_for_light_polarised": {"along a": 2.187, "along b": 2.263, "along c": 2.095}, "miller_ratio_pm_per_V": 0.11}, "structure": {"cell": {"a": 5.777, "b": 6.03, "c": 9.221}, "sites": [["Ga", "1a", 0, 0, 0], ["Ga", "1f", 0.5, 0, 0.5], ["P", "1b", 0.5, 0, 0], ["P", "1h", 0.5, 0.5, 0.5], ["Se", "4u", 0.2748, 0.2729, 0.3729], ["S", "4u", 0.2764, 0.1969, 0.8806]], "relaxed_in": "r²SCAN+rVV10", "starting_structure": "a calculated one, made by putting other elements into a structure from the Materials Project or the Crystallography Open Database and relaxing it with the learned potential PET-OMat"}, "ground_state": {"method": "r²SCAN+rVV10", "program": "dft", "energy_above_hull_meV_per_atom": 54, "magnetic_order": "none"}, "notes_on_the_results": {"notes": ["Miller's ratio is the powder's d over the cube of the mean linear susceptibility. The run bounds its own numerical error at 0.01 pm/V in an entry of d."]}, "run_times": {"this_property": ["r²SCAN DFPT Raman tensors and χ⁽²⁾ with their ground state (12 atoms, 48 k-points, further k-points of its own for the field's response): 2.5 min on 16 vCPUs (Intel Xeon)."]}}